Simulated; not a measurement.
{"formula": "ZrTi3N4", "space_group": "Cmmm", "property": "Raman spectrum", "method": {"name": "harmonic modes at Γ, from force constants by perturbation theory in r²SCAN", "program": "The DFT code, with our own scripts for the modes and their symmetries", "known_error": "In our tests on 8 metals, half of 23 measured Raman lines were met within 2.1%, but three were 13 to 15% off."}, "notes": ["Only a few kinds of bond are examined in naming a mode's motion, so it may also stretch others.", "The lines' areas aren't calculated.", "The k-points can move a metal's low modes far: in our tests a denser mesh raised one by half in one metal, and made a large imaginary one real in another."], "caution": "Some of these results are doubtful; see the notes after them.", "values": {"lines_allowed_by_symmetry": 6, "strongest_line_cm-1": null, "strongest_line_percent_of_area": null, "strongest_line_efficiency_1e-9_per_cm_per_sr": null, "total_efficiency_1e-9_per_cm_per_sr": null, "lines": [{"frequency_cm-1": 465, "symmetry": "B1g", "kinetic_energy_and_motion": "N 100%; stretches Ti–N"}, {"frequency_cm-1": 465, "symmetry": "B3g", "kinetic_energy_and_motion": "N 100%; stretches Ti–N"}, {"frequency_cm-1": 520, "symmetry": "B1g", "kinetic_energy_and_motion": "N 100%; stretches Ti–N"}, {"frequency_cm-1": 568, "symmetry": "B2g", "kinetic_energy_and_motion": "N 100%; stretches Zr–N and Ti–N"}, {"frequency_cm-1": 575, "symmetry": "Ag", "kinetic_energy_and_motion": "N 100%; stretches Zr–N and Ti–N"}, {"frequency_cm-1": 616, "symmetry": "Ag", "kinetic_energy_and_motion": "N 100%; stretches Zr–N and Ti–N"}], "optical_modes_by_where_symmetry_allows_them": {"Raman": "2Ag + 2B1g + B2g + B3g", "infrared": "4B1u + 5B2u + 5B3u", "neither Raman nor infrared": "Au"}}, "structure": {"cell": {"a": 6.127, "b": 8.66, "c": 3.066}, "sites": [["Zr", "2a", 0, 0, 0], ["Ti", "2b", 0.5, 0, 0], ["Ti", "4f", 0.25, 0.25, 0.5], ["N", "4h", 0.2618, 0, 0.5], ["N", "4i", 0, 0.2559, 0]], "relaxed_in": "r²SCAN", "starting_structure": "a calculated one from the Alexandria database"}, "ground_state": {"method": "r²SCAN", "program": "dft", "energy_above_hull_meV_per_atom": 53, "magnetic_order": "none"}, "notes_on_the_results": {"notes": ["In r²SCAN the crystal has no gap, so any laser would be in resonance.", "A separate calculation of its harmonic spectrum, by frozen waves, found no imaginary mode at its own wavevectors."]}, "run_times": {"this_property": ["r²SCAN DFPT Γ-point phonons with their ground state (8 atoms, 1,024 k-points): 5.1 min on 16 vCPUs (AMD EPYC)."]}}